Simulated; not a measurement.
{"series": "MoO(C6H6)* → Mo(C6H6)* + O* (C6H6 is benzene, C6H6) on Mo(110)", "what_changes": "the layer that covers the face", "about": "These values are gathered from the members' own records, and the series may have further members that aren't given here. A pair of members is compared in the methods that have both. The methods disagree on it if two put it in opposite orders, each by more than any stated margin, and it's otherwise too close to tell if one is within that margin. Signs are counted likewise. A percentage is null where the mean size is within the margin. Agreement between methods doesn't show that they're right.", "quantities": [{"quantity": "the top above the reactants, in eV", "methods_and_checks": ["Plane-wave PAW DFT. rev-vdW-DF2 made the structures and vibrations, from starts that learned potentials proposed, and r²SCAN+rVV10, optB88-vdW and RPBE are single points on those structures. optB88-vdW is close kin to rev-vdW-DF2, so their agreement shows little. RPBE has no dispersion, so it binds large fragments too weakly, to the slab and to each other. A star marks what is adsorbed. Energies are electronic, with no zero-point energy unless they say so. PET-MAD ran with D3 dispersion. A covered cell keeps its whole layer, and no barrier to getting through that is counted. Against 15 barriers of small molecules on Ru, Rh, Ir and NiAl, derived from measurements (three are those of functionals that match molecular beams, one of them RPBE), the mean absolute error was 0.41 eV (46% of the mean size) in rev-vdW-DF2, 0.50 (55%) in r²SCAN+rVV10, 0.35 (39%) in optB88-vdW and 0.16 (18%) in RPBE. On average rev-vdW-DF2 put the 7 from the gas 0.56 eV (77%) too low, the 5 splittings on the surface 0.29 eV (31%) too low and the 3 recombinations 0.28 eV (22%) too high. In rev-vdW-DF2, 29 differences between them of over 0.2 eV (0.87 on average) were 58% off, and 86% had the right sign. So rev-vdW-DF2 missed our pass mark (0.2 eV and 25%, with differences under 50% off and 85% right in sign). RPBE met it. Trends between faces are barely tested. No measured case had a halogen, a precursor or a large ligand, or was on Mo or a silicide. That check is of clean faces. Among spectators only two values were checked, water's binding among O on Ru and CO's barrier to burning among O on Rh (with 0.44 of a layer, against the measured 0.5), and the mean absolute error was 0.18 eV (20% of the mean size) in rev-vdW-DF2, 0.33 (37%) in r²SCAN+rVV10, 0.18 (21%) in optB88-vdW and 0.27 (30%) in RPBE. These are too few for a pass."], "members": [{"member": "none", "rev-vdW-DF2": 0.86, "r²SCAN+rVV10": 0.89, "optB88-vdW": 0.83, "RPBE": 0.8}, {"member": "O*, 12 in the cell, or 10.7 a nm²", "note": "Its own record lists doubts. ", "r²SCAN+rVV10": 1.86, "optB88-vdW": 1.67, "RPBE": 1.88}]}]}